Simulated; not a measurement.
{"formula": "C12H4O2S5", "space_group": "P-1", "property": "refractive index and optical absorption", "method": {"name": "r²SCAN+rVV10 by independent particles, moved to HSE06's gap, without excitons, local fields, phonons or spin–orbit coupling", "program": "dft", "known_error": "In our tests on three crystals of molecules or rare-gas atoms the refractive index was 6 to 9% too high, partly because their relaxed cells are denser than the measured ones."}, "notes": ["Local fields, which are strong in a molecule or a molecular ion, would lower the index most along its bonds, and can halve the birefringence, though they hardly changed a carbonate's.", "The onsets rest on HSE06's gap, which is too narrow in such crystals, and leave out excitons, which lower a real edge and so take back much of that error, or reverse it. In our two tests, that gap lay 0.3 and 0.4 eV above the measured edge of absorption.", "Coordinates of k are in the reciprocal axes of the conventional cell."], "caution": "Some of these results are doubtful; see the notes after them.", "values": {"refractive_index_at_long_wavelengths": 2.15, "electronic_permittivity": 4.6, "refractive_index_at_589_nm": 2.46, "refractive_index_at_589_nm_by_polarisation": {"at 4° from a": 1.69, "at 36° from b": 2.31, "at 37° from c": 3.17}, "birefringence_at_long_wavelengths": 0.842, "birefringence_at_589_nm": 1.481, "abbe_number": null, "onset_of_direct_absorption_at_1_per_μm_eV": 2.35, "onset_above_band_gap_eV": 0.42, "onset_of_direct_absorption_at_10_per_μm_eV": 2.45, "direct_absorption_at_589_nm_per_μm": 0.17, "efficiency_of_an_ideal_solar_cell_0.5_μm_thick_by_direct_absorption_percent": 13.7}, "structure": {"cell": {"a": 7.168, "b": 7.641, "c": 10.747, "alpha": 90.34, "beta": 86.43, "gamma": 85.2}, "sites": [["C", "2i", 0.1276, 0.4275, 0.3663], ["C", "2i", 0.149, 0.253, 0.3965], ["C", "2i", 0.1881, 0.149, 0.2879], ["C", "2i", 0.1932, 0.2431, 0.1785], ["C", "2i", 0.22, 0.1355, 0.0678], ["C", "2i", 0.2334, 0.9572, 0.091], ["C", "2i", 0.2658, 0.8552, 0.9812], ["C", "2i", 0.2729, 0.9606, 0.8745], ["C", "2i", 0.3028, 0.8601, 0.7632], ["C", "2i", 0.3217, 0.68, 0.7865], ["C", "2i", 0.3574, 0.5739, 0.6782], ["C", "2i", 0.3648, 0.6758, 0.574], ["H", "2i", 0.1017, 0.5402, 0.4275], ["H", "2i", 0.1364, 0.2041, 0.4907], ["H", "2i", 0.3779, 0.432, 0.6773], ["H", "2i", 0.3893, 0.634, 0.4779], ["O", "2i", 0.0499, 0.8386, 0.2957], ["O", "2i", 0.3926, 0.8381, 0.2934], ["S", "2i", 0.1513, 0.4624, 0.2088], ["S", "2i", 0.2172, 0.9211, 0.2546], ["S", "2i", 0.2433, 0.1817, 0.9119], ["S", "2i", 0.2995, 0.6335, 0.9442], ["S", "2i", 0.3286, 0.8974, 0.6059]], "relaxed_in": "r²SCAN+rVV10", "starting_structure": "a measured one from the Crystallography Open Database"}, "ground_state": {"method": "r²SCAN+rVV10", "program": "dft", "energy_above_hull_meV_per_atom": 327, "magnetic_order": "none"}, "notes_on_the_results": {"notes": ["Every transition is moved up by 0.55 eV, which makes the least direct gap 1.94 eV, as in HSE06. That is also its band gap, to within 0.02 eV.", "The transition across r²SCAN+rVV10's least direct gap, at the zone-boundary point k = (0, 0, 0.5), is forbidden or nearly so: its Kane energy 2|p|²/m is under 0.01 eV. The first transition at that point whose mean Kane energy is 1 eV or more lies 0.93 eV higher.", "Direct absorption that is under 1 per μm, but can still matter in a thick piece, begins at the least direct gap of 1.94 eV.", "Some polarisation reaches 1 per μm at 2.34 eV, and at 3.35 eV all of them do, a spread of 1.01 eV. The first polarisation lies at 39° from c and the last at 16° from a, 70° apart.", "Up to 9 eV, the mean ε₂, smoothed by 0.1 eV, has 5 peaks, of which the lowest in energy and the most prominent are 4.5 at 2.9 eV, 3.8 at 4.6 eV, 4.1 at 6.5 eV and 3.7 at 8.3 eV.", "Light of 589 nm lies above the direct gap, so the index there is the real part of a complex one, which we haven't tested and which can change fast with the wavelength. The mean index rises by 0.4805 from 656 to 486 nm, for an Abbe number of 3.1, which doesn't count, since the crystal absorbs at or near those wavelengths.", "Sunlight (AM1.5G) offers 16.1 mA/cm² above the band gap of 1.93 eV, of which a film 500 nm thick on a mirror, with no reflection at its front, absorbs 9.2. With only the radiative loss of a perfect absorber with that gap, a film's efficiency would be 13.7%.", "The remaining notes are on the crystal's structure and ground state.", "In our tests on crystals of molecules, so narrow a gap in r²SCAN+rVV10 was typically 25 to 40% narrower than HSE06's, which may itself be too narrow."]}, "run_times": {"this_property": ["HSE06 single point with band energies (46 atoms, 24 k-points, bands at 4 k-points): 68 s on 32 vCPUs (Intel Xeon).", "r²SCAN+rVV10 single point with independent-particle optics (46 atoms, 36 k-points, 18-point k-mesh for the optics, 223 bands, k·p interpolation between the k-points): 70 s on 16 vCPUs (Intel Xeon).", "r²SCAN+rVV10 single point with independent-particle optics (46 atoms, 36 k-points, 1 k-point for the optics, 58 empty bands): 47 s on 16 vCPUs (Intel Xeon).", "Together these used 67 vCPU-minutes."]}}